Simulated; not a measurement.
{"formula": "BiVO4", "space_group": "I4_1/amd", "property": "dielectric response", "method": {"name": "r²SCAN perturbation theory, at 0 K", "program": "dft", "known_error": "In our tests of r²SCAN on salts of Pb or Bi, without spin–orbit coupling, the static permittivity was typically 17% from the measured one and up to 68% (12 crystals), and no electronic permittivity under 10 was compared with a measurement."}, "notes": ["The indices and the reflectance, at normal incidence, hold well below the gap and above the vibrations, and the polarisability is by Clausius and Mossotti's relation. A single permittivity is a mean over directions, and the single index and the reflectance follow from the mean electronic permittivity. The principal indices are listed lowest first, and the birefringence is their spread.", "Tensors have x along a and y in the plane of a and b, and a Born tensor is that of the atom at its site's listed position, with a row for each direction of the field.", "The listed frequencies are harmonic, at Γ and transverse, with each degenerate set given once. Stability away from Γ wasn't calculated.", "The remaining notes are on the crystal's structure and ground state.", "With spin–orbit coupling a gap in r²SCAN is usually too narrow, so it needn't be nearer the real one than the gap without."], "values": {"static_permittivity": 50.8, "electronic_permittivity": 5.34, "ionic_permittivity": 45.5, "refractive_index": 2.31, "principal_refractive_indices": [2.198, 2.198, 2.52], "birefringence": 0.321, "reflectance_below_the_gap": 0.157, "electronic_polarisability_Å3_per_formula_unit": 12.1, "static_permittivity_tensor": [[51.5, 0, 0], [0, 51.5, 0], [0, 0, 49.5]], "electronic_permittivity_tensor": [[4.83, 0, 0], [0, 4.83, 0], [0, 0, 6.35]], "born_charges_e": [{"site": "Bi", "mean": 5.74, "tensor": [[5.44, 0, 0], [0, 5.44, 0], [0, 0, 6.35]]}, {"site": "V", "mean": 4.14, "tensor": [[3.46, 0, 0], [0, 3.46, 0], [0, 0, 5.49]]}, {"site": "O", "mean": -2.47, "tensor": [[-0.63, 0, 0], [0, -3.82, -1.17], [0, -1.76, -2.96]]}], "infrared_active_frequencies_cm-1": [81, 121, 190, 284, 409, 744, 767], "permittivity_that_each_adds": [29.8, 13.5, 0.03, 0.0, 0.02, 1.31, 0.87], "other_optical_frequencies_cm-1": [65, 73, 73, 125, 157, 195, 202, 255, 325, 352, 362, 414, 434, 756, 794, 863, 877], "highest_polar_longitudinal_frequency_cm-1": 928}, "measured": ["The measured highest Raman-active phonon that isn't an LO mode is 857 cm⁻¹, at room temperature, by Raman scattering, on a nanopowder (Pellicer-Porres et al., Physical Review B, 2018).", "A measured frequency includes anharmonicity, which a harmonic one leaves out, and a mode that the measurement doesn't see can lie higher.", "Measured: highest zone-centre phonon 858 cm⁻¹ (Raman).", "Measured on BiVO4 (phase not stated): refractive index 2.45 (at 670 nm, mean index).", "Measured on BiVO4 (phase not stated): refractive index 2.45 (single crystal, at 670 nm, mean refractive index).", "Measured on BiVO4 (C2/c): static permittivity 68 (polycrystal, microwave measurement at 5 GHz).", "Measured on BiVO4 (monoclinic scheelite): static permittivity 68 (ceramic, at microwave frequency).", "Measured on BiVO4 (C2/c): static permittivity 68 (ceramic, microwave frequency)."], "structure": {"origin_choice": 2, "cell": {"a": 7.303, "c": 6.441}, "sites": [["Bi", "4a", 0, 0.75, 0.125], ["V", "4b", 0, 0.25, 0.375], ["O", "16h", 0, 0.069, 0.2059]], "relaxed_in": "r²SCAN", "starting_structure": "a measured one from the Crystallography Open Database"}, "ground_state": {"method": "r²SCAN", "program": "dft", "energy_above_hull_meV_per_atom": 0, "magnetic_order": "none"}, "notes_on_the_results": {"notes": ["Of the 45.5 that the ions add to the mean permittivity, 29.8 comes from the vibration at 81 cm⁻¹ (kinetic energy 41% O, 32% Bi and 27% V) and 13.5 from that at 121 cm⁻¹ (55% O, 33% Bi and 12% V). The polar vibrations' mean frequency, weighted by what each adds and taken over inverse squares, is 91 cm⁻¹.", "The lowest optical vibration's kinetic energy is 99% Bi, and the highest one's 100% O.", "The structure's symmetry forbids piezoelectricity.", "The remaining notes are on the crystal's structure and ground state.", "Without spin–orbit coupling, a wide gap in r²SCAN of an oxide of Bi is typically within about 10% of the measured edge of absorption."]}, "run_times": {"this_property": ["r²SCAN DFPT Γ-point phonons, permittivity and Born charges with their ground state (12 atoms, 5×5×5 k-mesh, 6×6×6 k-mesh for the field's response in a reduced basis): 8.4 min on 16 vCPUs (Intel Xeon)."]}}